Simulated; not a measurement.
{"formula": "CeHf7O16", "space_group": "P1", "property": "lattice thermal conductivity", "of": {"temperature_K": 600}, "method": {"name": "the phonons' Boltzmann equation with three-phonon, four-phonon and isotope scattering, and wave-like tunnelling between branches, on forces from r²SCAN", "program": "The DFT code, phono3py 4.13 and FourPhonon 1.3, with our own scripts for the force constants", "known_error": "In our test of r²SCAN near 300 K on 7 crystals with such strongly damped phonons, it was typically a factor of 1.4 from the measured value, and mostly too low."}, "notes": ["The conductivity is the ordered model's. Scattering by disorder is left out, so the disordered alloy's may be several times lower, above all where it mixes unlike masses.", "The conductivity is a mean over directions, for the perfect lattice as it is at 0 K, whether or not that survives to this temperature.", "The force constants were fitted to the forces in 296 randomly displaced supercells, with Born charges found by perturbation theory with r²SCAN.", "The strongest bonds set the cubic forces' share, which says little of a loosely held atom.", "The carriers' medians are weighted by the heat that each mode carries, and that of the free path needn't be the product of the other two. These medians follow whichever modes still carry the heat, so more scattering can raise them.", "Branches are counted from the lowest at each wavevector.", "The phonons' mesh has 343 wavevectors, and a listed mode's share of the heat is that of all its equivalent wavevectors together. The modes nearest Γ also stand for the longer waves that the mesh misses, so their shares, and those of the lowest frequencies, depend on the mesh.", "Tunnelling between branches is in the conductivity, and is left out of the shares of the heat and of the medians. Tunnelling isn't calculated again for any figure in grains, with one isotope or without four-phonon scattering.", "The grains' walls are taken to scatter every phonon.", "Wavevectors q are in the reciprocal axes of the conventional cell.", "The values leave out spin–orbit coupling.", "The remaining notes are on the crystal's structure and ground state.", "The gap in r²SCAN is typically 20 to 30% too narrow, by our tests.", "With spin–orbit coupling a gap in r²SCAN is usually too narrow, so it needn't be nearer the real one than the gap without."], "caution": "Some of these results are doubtful; see the notes after them.", "values": {"conductivity_W_per_m_K": 3.3, "conductivity_by_axis_W_per_m_K": {"a": 3.4, "b": 3.5, "c": 3.3}, "principal_conductivities_W_per_m_K": [3.1, 3.3, 3.6], "isotopically_pure_conductivity_W_per_m_K": 3.3, "conductivity_in_100_nm_grains_W_per_m_K": 2.7, "lattice_thermal_diffusivity_mm2_per_s": 0.99, "isochoric_heat_capacity_MJ_per_m3_K": 3.35, "heat_carriers": {"median_free_path_nm": 23, "median_speed_km_per_s": 2.9, "median_lifetime_ps": 7.4, "percent_of_heat_capacity_that_carries_half_the_heat": 0.44}, "frequency_below_which_heat_is_carried_cm-1": {"50%": 53, "90%": 179}, "percent_of_heat_by_frequency_cm-1": {"0 to 50": 47, "50 to 100": 30, "100 to 150": 9, "150 to 200": 5, "200 to 250": 2, "250 to 300": 1, "300 to 350": 1, "350 to 400": 1, "over 400": 4}, "percent_of_heat_by_branch": {"1": 25, "2": 33, "3": 17, "4": 1, "5": 0, "6": 1, "7 to 72": 23}, "modes_that_carry_the_most_heat": [{"branch": 2, "at": "q = (0, 1/7, 0)", "equivalent_wavevectors": 2, "frequency_cm-1": 27, "speed_km_per_s": 3.6, "lifetime_ps": 35, "percent_of_heat": 3.0}, {"branch": 2, "at": "q = (1/7, 0, 0)", "equivalent_wavevectors": 2, "frequency_cm-1": 28, "speed_km_per_s": 3.4, "lifetime_ps": 38, "percent_of_heat": 2.9}, {"branch": 2, "at": "q = (0, 1/7, 1/7)", "equivalent_wavevectors": 2, "frequency_cm-1": 27, "speed_km_per_s": 3.4, "lifetime_ps": 38, "percent_of_heat": 2.9}, {"branch": 2, "at": "q = (1/7, 0, 1/7)", "equivalent_wavevectors": 2, "frequency_cm-1": 29, "speed_km_per_s": 3.4, "lifetime_ps": 30, "percent_of_heat": 2.4}, {"branch": 1, "at": "q = (1/7, 0, 1/7)", "equivalent_wavevectors": 2, "frequency_cm-1": 25, "speed_km_per_s": 3.2, "lifetime_ps": 33, "percent_of_heat": 2.3}, {"branch": 1, "at": "q = (0, 1/7, 0)", "equivalent_wavevectors": 2, "frequency_cm-1": 26, "speed_km_per_s": 3.2, "lifetime_ps": 34, "percent_of_heat": 2.3}, {"branch": 3, "at": "q = (1/7, 1/7, 1/7)", "equivalent_wavevectors": 2, "frequency_cm-1": 59, "speed_km_per_s": 6.0, "lifetime_ps": 10, "percent_of_heat": 2.2}, {"branch": 1, "at": "q = (0, 1/7, 1/7)", "equivalent_wavevectors": 2, "frequency_cm-1": 25, "speed_km_per_s": 3.1, "lifetime_ps": 32, "percent_of_heat": 2.1}], "heat_capacity_weighted_anharmonic_linewidth_percent_of_frequency": 4.6, "cubic_forces_at_classical_thermal_displacements_percent_of_harmonic": 17, "four_phonon_percent_of_heat_carrying_phonons_scattering": 7, "tunnelling_percent_of_conductivity": 29}, "structure": {"cell": {"a": 7.175, "b": 7.263, "c": 7.323, "alpha": 60.39, "beta": 60.82, "gamma": 89.68}, "sites": [["Ce", "1a", 0.0023, 0.0022, -0.0019], ["Hf", "1a", 0.0262, 0.5426, 0.9484], ["Hf", "1a", 0.0468, 0.026, 0.4463], ["Hf", "1a", 0.4942, 0.0048, 0.5104], ["Hf", "1a", 0.5095, 0.4938, 0.0093], ["Hf", "1a", 0.522, 0.0413, 0.9453], ["Hf", "1a", 0.5367, 0.5188, 0.4494], ["Hf", "1a", 0.9918, 0.5157, 0.5098], ["O", "1a", 0.0025, 0.3403, 0.8346], ["O", "1a", 0.1247, 0.8931, 0.7357], ["O", "1a", 0.1734, 0.8742, 0.2228], ["O", "1a", 0.1776, 0.3576, 0.1166], ["O", "1a", 0.3072, 0.4824, 0.3537], ["O", "1a", 0.3712, 0.6757, 0.6178], ["O", "1a", 0.4018, 0.1703, 0.697], ["O", "1a", 0.4065, 0.116, 0.2439], ["O", "1a", 0.4896, 0.8112, 0.8515], ["O", "1a", 0.6162, 0.3974, 0.7494], ["O", "1a", 0.6561, 0.8439, 0.1289], ["O", "1a", 0.6726, 0.3887, 0.2016], ["O", "1a", 0.8153, 0.0088, 0.3499], ["O", "1a", 0.8731, 0.1701, 0.6353], ["O", "1a", 0.8761, 0.6771, 0.7083], ["O", "1a", 0.8963, 0.6036, 0.2544]], "relaxed_in": "r²SCAN", "starting_structure": "an ordered model of a disordered alloy, made by putting other elements into a structure from the Materials Project or the Crystallography Open Database and relaxing it with the learned potential PET-OMat"}, "ground_state": {"method": "r²SCAN", "program": "dft", "energy_above_hull_meV_per_atom": 44, "magnetic_order": "none"}, "notes_on_the_results": {"notes": ["The direction of the lowest principal value lies 7° from the normal to a and b.", "The conductivity would be 6% higher without four-phonon scattering, and unchanged in the relaxation-time approximation.", "Our own correction for the longest sound waves, which phono3py's mesh samples poorly, gives 13% of the conductivity.", "At 600 K its phonons are strongly damped. Heat then also shifts their frequencies, which is left out, and can change the value by a third or more.", "A separate calculation of its harmonic spectrum, by frozen waves, found no imaginary mode at its own wavevectors.", "The remaining notes are on the crystal's structure and ground state.", "The ground state's band edges weren't searched for again with spin–orbit coupling, so its gap with that may be too wide."]}, "run_times": {"this_property": ["Drawing of randomly displaced supercells: 7 s on 4 vCPUs (AMD EPYC).", "r²SCAN single point, 164 runs: from 32 s (96 atoms, 4 k-points) to 5.1 min (120 atoms, 9 k-points) on 16 vCPUs, summing to 3.0 h.", "r²SCAN single point, 136 runs: from 75 s (72 atoms, 4 k-points) to 2.5 min (96 atoms, 2 k-points) on 4 vCPUs (AMD EPYC), summing to 4.0 h.", "r²SCAN DFPT permittivity and Born charges with their ground state (24 atoms, 60 k-points, 96-point k-mesh for the field's response in a reduced basis): 8.1 min on 16 vCPUs (AMD EPYC).", "phono3py and FourPhonon, phonon Boltzmann transport with three-phonon scattering and randomly sampled four-phonon processes, after a fit of force constants to given forces (24 atoms, 343 three-phonon q-points): 85 min on 16 vCPUs (Intel Xeon).", "Together these used 88 vCPU-hours."]}}